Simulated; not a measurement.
{"formula": "SmCu3Fe4O12", "space_group": "Im-3", "property": "Bader charges", "method": {"name": "r²SCAN+U (U = 3 eV on Cu and 2.5 eV on Fe), with Bader's analysis of the density", "program": "our DFT code", "known_error": "In our tests on ten compounds of lanthanides with 4f in the core, our DFT code's charge on the lanthanide was 0.03 to 0.08 e higher than VASP's, and no other element's differed by more."}, "notes": ["A Bader charge is not an oxidation state: in a salt it's usually smaller, and in an alloy it also counts how the atoms share the space.", "Our own script averages the atoms' charges, and gives any maximum of the density on a bond between two like atoms of a non-metal or metalloid to those atoms.", "The remaining notes are on the crystal's structure and ground state.", "The measured crystal that matches it was made under high pressure, and may be only metastable at normal pressure.", "Sm is calculated as trivalent, with its 4f electrons held in the core, so their moment and levels are left out. Its PAW file is pslibrary's, regenerated with an added f projector that was set by agreement with VASP.", "Sm's empty 4f level may really lie below the conduction band, and narrow the gap.", "In our tests on oxides, the gap in r²SCAN with a U missed measured ones by 0.5 eV on average, and was about as often too wide as too narrow.", "r²SCAN+U can choose the wrong magnetic order, or give one to a crystal that really has none."], "structure": {"cell": {"a": 7.388}, "sites": [["Sm", "2a", 0, 0, 0], ["Cu", "6b", 0, 0.5, 0.5], ["Fe", "8c", 0.25, 0.25, 0.25], ["O", "24g", 0, 0.1661, 0.3092]], "relaxed_in": "r²SCAN+U (U = 3 eV on Cu and 2.5 eV on Fe)", "starting_structure": "a measured one from the Crystallography Open Database"}, "values": {"mean_charges_e": {"Sm": 2.21, "Cu": 1.28, "Fe": 1.93, "O": -1.15}, "mean_basin_volumes_Å3": {"Sm": 13.9, "Cu": 9.1, "Fe": 7.2, "O": 10.9}}, "ground_state": {"method": "r²SCAN+U", "program": "our DFT code", "energy_above_hull_meV_per_atom": 28, "magnetic_order_without_4f_moments": "antiferromagnetic"}, "run_times": {"this_property": ["Our DFT code, r²SCAN+U single point with Bader charges (40 atoms, 5×5×5 k-mesh, spin-polarised): 30 s on 16 vCPUs (AMD EPYC)."]}}